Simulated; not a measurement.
{"material": "amorphous P₂Ti₂O₉ on 4H-SiC", "family": "amorphous insulators on GaN and silicon carbide", "design": {"channel": "4H-SiC", "host": "P", "guest": "Ti", "share": 0.5, "nitrogen": 0}, "what": "one periodic stack of amorphous P₂Ti₂O₉ and 4H-SiC(0001), with two interfaces", "formula": "Ti16C120H24O84P16Si120", "method": "Quenched from the melt with the learned potential PET-MAD, and partly relaxed in r²SCAN with the channel's inner planes held. The barriers use this stack's line-up, HSE06 edges for the channel, and dielectric-dependent PBE0 edges for the vibrating glass. The channel is two mirrored halves, whose backs are capped with hydrogen and face each other across a gap.", "check_against_measurements": {"summary": "Barriers for holes were compared with 18 photoemission values from three groups, mostly of simple oxides on GaN. A change of insulator within one group's values was 0.63 eV off, against 1.03 eV for predicting no change, but among the metal oxides alone it was hardly better than predicting no change. Barriers for electrons failed the same check (1.6 eV off, no better than no change), and oxynitrides, the interface's own dipole and the other properties are unchecked.", "properties": {"barrier for holes": {"bar": "missed, with an error in a change of 0.63 eV, where 0.5 was allowed and predicting no change gives 1.03", "least_change_taken_as_resolved": "0.65 eV"}}, "failed": {"barrier for electrons": "an error in a change of 1.63 eV, against a bar of 0.50 and 1.60 for predicting no change"}}, "known_limit": "Against 12 measured cases on GaN and SiC, ten of this method's conduction edges were within about 0.8 eV, as often high as low. MgO's was about 3 eV too low, and that of an oxide of Al and Ti 1.5 eV too high. So a change in the barrier for electrons between insulators was no better than predicting none.", "caveats": ["By our own rule, a cell is partly crystallised if its cations' strongest Bragg peak is over half a perfect crystal's. Glassy ones have 0.15 to 0.4 of it, and some lie between.", "The hybrid's gaps of these glasses can miss those of real films by about 2 eV either way. Silica's is 9.9 eV against a measured 8.9 (Afanas'ev and Stesmans, 2000), and MgO's barriers on GaN are 2.3 eV for holes and 0.1 for electrons, against a measured 1.2 and 2.8 (Supardan and colleagues, 2019)."], "quench_ps": 13.8, "partly_crystallised": false, "strongest_bragg_peak_of_the_cations": 0.257, "barriers_ev": {"electrons": 0.915, "holes": 1.973}, "r2scan_gap_at_one_k_point_ev": 1.194, "largest_force_left_ev_angstrom": 0.077, "structure_from_learned_potential": {"lattice_angstrom": [[9.228, 5.328, 0.0], [-9.228, 5.328, 0.0], [0.0, 0.0, 46.993]], "sites_fractional": [["Si", 0.9989, 0.4977, 0.5817], ["Si", 0.1711, 0.837, 0.5819], ["Si", 0.0022, 0.0037, 0.5829], ["Si", 0.1699, 0.344, 0.5835], ["Si", 0.3353, 0.6736, 0.5823], ["Si", 0.339, 0.1748, 0.5818], ["Si", 0.5029, 0.5027, 0.5803], ["Si", 0.6752, 0.8345, 0.5843], ["Si", 0.5003, 0.0006, 0.5817], ["Si", 0.6643, 0.3376, 0.5813], ["Si", 0.8395, 0.6673, 0.5845], ["Si", 0.8344, 0.1698, 0.5841], ["C", 0.1669, 0.668, 0.5692], ["C", 0.3356, 0.0048, 0.5692], ["C", 0.1697, 0.173, 0.5711], ["C", 0.3372, 0.5076, 0.5695], ["C", 0.5057, 0.8357, 0.5702], ["C", 0.5008, 0.3364, 0.5671], ["C", 0.6728, 0.6684, 0.57], ["C", 0.8354, 0.0037, 0.57], ["C", 0.6666, 0.1692, 0.5706], ["C", 0.834, 0.501, 0.5694], ["C", 0.0032, 0.8357, 0.5703], ["C", 0.0003, 0.333, 0.5692], ["Si", 0.1665, 0.6666, 0.5292], ["Si", 0.3336, 0.001, 0.5291], ["Si", 0.1669, 0.1679, 0.53], ["Si", 0.3337, 0.5015, 0.5293], ["Si", 0.5014, 0.8334, 0.5296], ["Si", 0.5001, 0.3336, 0.5282], ["Si", 0.6683, 0.6673, 0.5297], ["Si", 0.8335, 0.0007, 0.5299], ["Si", 0.6667, 0.167, 0.5297], ["Si", 0.8332, 0.5004, 0.5293], ["Si", 0.0002, 0.8333, 0.5297], ["Si", 0.9998, 0.3326, 0.5294], ["C", 0.1667, 0.5, 0.5163], ["C", 0.3333, 0.8333, 0.5163], ["C", 0.1667, 1.0, 0.5163], ["C", 0.3333, 0.3333, 0.5163], ["C", 0.5, 0.6667, 0.5163], ["C", 0.5, 0.1667, 0.5163], ["C", 0.6667, 0.5, 0.5163], ["C", 0.8333, 0.8333, 0.5163], ["C", 0.6667, 1.0, 0.5163], ["C", 0.8333, 0.3333, 0.5163], ["C", 0.0, 0.6667, 0.5163], ["C", 0.0, 0.1667, 0.5163], ["Si", 0.1667, 0.5, 0.476], ["Si", 0.3333, 0.8333, 0.476], ["Si", 0.1667, 1.0, 0.476], ["Si", 0.3333, 0.3333, 0.476], ["Si", 0.5, 0.6667, 0.476], ["Si", 0.5, 0.1667, 0.476], ["Si", 0.6667, 0.5, 0.476], ["Si", 0.8333, 0.8333, 0.476], ["Si", 0.6667, 1.0, 0.476], ["Si", 0.8333, 0.3333, 0.476], ["Si", 0.0, 0.6667, 0.476], ["Si", 0.0, 0.1667, 0.476], ["C", 0.1667, 0.6667, 0.4626], ["C", 0.3333, 0.0, 0.4626], ["C", 0.1667, 0.1667, 0.4626], ["C", 0.3333, 0.5, 0.4626], ["C", 0.5, 0.8333, 0.4626], ["C", 0.5, 0.3333, 0.4626], ["C", 0.6667, 0.6667, 0.4626], ["C", 0.8333, 0.0, 0.4626], ["C", 0.6667, 0.1667, 0.4626], ["C", 0.8333, 0.5, 0.4626], ["C", 0.0, 0.8333, 0.4626], ["C", 0.0, 0.3333, 0.4626], ["Si", 0.1667, 0.6667, 0.4224], ["Si", 0.3333, 0.0, 0.4224], ["Si", 0.1667, 0.1667, 0.4224], ["Si", 0.3333, 0.5, 0.4224], ["Si", 0.5, 0.8333, 0.4224], ["Si", 0.5, 0.3333, 0.4224], ["Si", 0.6667, 0.6667, 0.4224], ["Si", 0.8333, 0.0, 0.4224], ["Si", 0.6667, 0.1667, 0.4224], ["Si", 0.8333, 0.5, 0.4224], ["Si", 0.0, 0.8333, 0.4224], ["Si", 0.0, 0.3333, 0.4224], ["C", 1.0, 0.5, 0.4091], ["C", 0.1667, 0.8333, 0.4091], ["C", 0.0, 0.0, 0.4091], ["C", 0.1667, 0.3333, 0.4091], ["C", 0.3333, 0.6667, 0.4091], ["C", 0.3333, 0.1667, 0.4091], ["C", 0.5, 0.5, 0.4091], ["C", 0.6667, 0.8333, 0.4091], ["C", 0.5, 1.0, 0.4091], ["C", 0.6667, 0.3333, 0.4091], ["C", 0.8333, 0.6667, 0.4091], ["C", 0.8333, 0.1667, 0.4091], ["Si", 1.0, 0.5, 0.3688], ["Si", 0.1667, 0.8333, 0.3688], ["Si", 0.0, 0.0, 0.3688], ["Si", 0.1667, 0.3333, 0.3688], ["Si", 0.3333, 0.6667, 0.3688], ["Si", 0.3333, 0.1667, 0.3688], ["Si", 0.5, 0.5, 0.3688], ["Si", 0.6667, 0.8333, 0.3688], ["Si", 0.5, 1.0, 0.3688], ["Si", 0.6667, 0.3333, 0.3688], ["Si", 0.8333, 0.6667, 0.3688], ["Si", 0.8333, 0.1667, 0.3688], ["C", 0.1667, 0.6667, 0.3554], ["C", 0.3333, 0.0, 0.3554], ["C", 0.1667, 0.1667, 0.3554], ["C", 0.3333, 0.5, 0.3554], ["C", 0.5, 0.8333, 0.3554], ["C", 0.5, 0.3333, 0.3554], ["C", 0.6667, 0.6667, 0.3554], ["C", 0.8333, 0.0, 0.3554], ["C", 0.6667, 0.1667, 0.3554], ["C", 0.8333, 0.5, 0.3554], ["C", 0.0, 0.8333, 0.3554], ["C", 0.0, 0.3333, 0.3554], ["H", 0.1667, 0.6667, 0.3326], ["H", 0.3333, 0.0, 0.3326], ["H", 0.1667, 0.1667, 0.3326], ["H", 0.3333, 0.5, 0.3326], ["H", 0.5, 0.8333, 0.3326], ["H", 0.5, 0.3333, 0.3326], ["H", 0.6667, 0.6667, 0.3326], ["H", 0.8333, 0.0, 0.3326], ["H", 0.6667, 0.1667, 0.3326], ["H", 0.8333, 0.5, 0.3326], ["H", 0.0, 0.8333, 0.3326], ["H", 0.0, 0.3333, 0.3326], ["Si", 0.9971, 0.5022, 0.9996], ["Si", 0.1691, 0.8406, 0.9989], ["Si", 0.9975, 0.0028, 0.0011], ["Si", 0.1672, 0.3404, 0.9986], ["Si", 0.3271, 0.6672, 0.9992], ["Si", 0.3329, 0.1693, 0.9996], ["Si", 0.4935, 0.5022, 1.0], ["Si", 0.6684, 0.838, 1.0], ["Si", 0.4955, 0.9992, 0.9991], ["Si", 0.6609, 0.3368, 0.9996], ["Si", 0.8346, 0.6666, 0.9991], ["Si", 0.8323, 0.1684, 0.0016], ["C", 0.163, 0.6703, 0.0131], ["C", 0.3336, 0.004, 0.0139], ["C", 0.1656, 0.1706, 0.0122], ["C", 0.3295, 0.5032, 0.014], ["C", 0.499, 0.8335, 0.0121], ["C", 0.4966, 0.3361, 0.0136], ["C", 0.6668, 0.6693, 0.0118], ["C", 0.8318, 0.002, 0.0148], ["C", 0.6642, 0.1687, 0.0122], ["C", 0.8302, 0.4994, 0.0134], ["C", 0.9995, 0.8363, 0.0126], ["C", 0.9991, 0.3358, 0.0129], ["Si", 0.166, 0.6674, 0.0532], ["Si", 0.3334, 0.0006, 0.0535], ["Si", 0.1669, 0.1677, 0.0532], ["Si", 0.3323, 0.5005, 0.0536], ["Si", 0.4996, 0.833, 0.0531], ["Si", 0.4994, 0.3336, 0.0535], ["Si", 0.6667, 0.6672, 0.053], ["Si", 0.833, 1.0, 0.0543], ["Si", 0.6659, 0.1672, 0.0532], ["Si", 0.8328, 0.4998, 0.0534], ["Si", 0.0002, 0.8337, 0.0532], ["Si", 0.0005, 0.3342, 0.0534], ["C", 0.1667, 0.5, 0.0669], ["C", 0.3333, 0.8333, 0.0669], ["C", 0.1667, 1.0, 0.0669], ["C", 0.3333, 0.3333, 0.0669], ["C", 0.5, 0.6667, 0.0669], ["C", 0.5, 0.1667, 0.0669], ["C", 0.6667, 0.5, 0.0669], ["C", 0.8333, 0.8333, 0.0669], ["C", 0.6667, 1.0, 0.0669], ["C", 0.8333, 0.3333, 0.0669], ["C", 0.0, 0.6667, 0.0669], ["C", 0.0, 0.1667, 0.0669], ["Si", 0.1667, 0.5, 0.1072], ["Si", 0.3333, 0.8333, 0.1072], ["Si", 0.1667, 1.0, 0.1072], ["Si", 0.3333, 0.3333, 0.1072], ["Si", 0.5, 0.6667, 0.1072], ["Si", 0.5, 0.1667, 0.1072], ["Si", 0.6667, 0.5, 0.1072], ["Si", 0.8333, 0.8333, 0.1072], ["Si", 0.6667, 1.0, 0.1072], ["Si", 0.8333, 0.3333, 0.1072], ["Si", 0.0, 0.6667, 0.1072], ["Si", 0.0, 0.1667, 0.1072], ["C", 0.1667, 0.6667, 0.1206], ["C", 0.3333, 0.0, 0.1206], ["C", 0.1667, 0.1667, 0.1206], ["C", 0.3333, 0.5, 0.1206], ["C", 0.5, 0.8333, 0.1206], ["C", 0.5, 0.3333, 0.1206], ["C", 0.6667, 0.6667, 0.1206], ["C", 0.8333, 0.0, 0.1206], ["C", 0.6667, 0.1667, 0.1206], ["C", 0.8333, 0.5, 0.1206], ["C", 0.0, 0.8333, 0.1206], ["C", 0.0, 0.3333, 0.1206], ["Si", 0.1667, 0.6667, 0.1607], ["Si", 0.3333, 0.0, 0.1607], ["Si", 0.1667, 0.1667, 0.1607], ["Si", 0.3333, 0.5, 0.1607], ["Si", 0.5, 0.8333, 0.1607], ["Si", 0.5, 0.3333, 0.1607], ["Si", 0.6667, 0.6667, 0.1607], ["Si", 0.8333, 0.0, 0.1607], ["Si", 0.6667, 0.1667, 0.1607], ["Si", 0.8333, 0.5, 0.1607], ["Si", 0.0, 0.8333, 0.1607], ["Si", 0.0, 0.3333, 0.1607], ["C", 1.0, 0.5, 0.174], ["C", 0.1667, 0.8333, 0.174], ["C", 0.0, 0.0, 0.174], ["C", 0.1667, 0.3333, 0.174], ["C", 0.3333, 0.6667, 0.174], ["C", 0.3333, 0.1667, 0.174], ["C", 0.5, 0.5, 0.174], ["C", 0.6667, 0.8333, 0.174], ["C", 0.5, 1.0, 0.174], ["C", 0.6667, 0.3333, 0.174], ["C", 0.8333, 0.6667, 0.174], ["C", 0.8333, 0.1667, 0.174], ["Si", 1.0, 0.5, 0.2143], ["Si", 0.1667, 0.8333, 0.2143], ["Si", 0.0, 0.0, 0.2143], ["Si", 0.1667, 0.3333, 0.2143], ["Si", 0.3333, 0.6667, 0.2143], ["Si", 0.3333, 0.1667, 0.2143], ["Si", 0.5, 0.5, 0.2143], ["Si", 0.6667, 0.8333, 0.2143], ["Si", 0.5, 1.0, 0.2143], ["Si", 0.6667, 0.3333, 0.2143], ["Si", 0.8333, 0.6667, 0.2143], ["Si", 0.8333, 0.1667, 0.2143], ["C", 0.1667, 0.6667, 0.2277], ["C", 0.3333, 0.0, 0.2277], ["C", 0.1667, 0.1667, 0.2277], ["C", 0.3333, 0.5, 0.2277], ["C", 0.5, 0.8333, 0.2277], ["C", 0.5, 0.3333, 0.2277], ["C", 0.6667, 0.6667, 0.2277], ["C", 0.8333, 0.0, 0.2277], ["C", 0.6667, 0.1667, 0.2277], ["C", 0.8333, 0.5, 0.2277], ["C", 0.0, 0.8333, 0.2277], ["C", 0.0, 0.3333, 0.2277], ["H", 0.1667, 0.6667, 0.2505], ["H", 0.3333, 0.0, 0.2505], ["H", 0.1667, 0.1667, 0.2505], ["H", 0.3333, 0.5, 0.2505], ["H", 0.5, 0.8333, 0.2505], ["H", 0.5, 0.3333, 0.2505], ["H", 0.6667, 0.6667, 0.2505], ["H", 0.8333, 0.0, 0.2505], ["H", 0.6667, 0.1667, 0.2505], ["H", 0.8333, 0.5, 0.2505], ["H", 0.0, 0.8333, 0.2505], ["H", 0.0, 0.3333, 0.2505], ["O", 0.6893, 0.8759, 0.7982], ["Ti", 0.3438, 0.3873, 0.9367], ["O", 0.9323, 0.7432, 0.9127], ["O", 0.4746, 0.9756, 0.6167], ["Ti", 0.9944, 0.7193, 0.7708], ["O", 0.8477, 0.6567, 0.9651], ["O", 0.4719, 0.4969, 0.9663], ["P", 0.7263, 0.7983, 0.7744], ["O", 0.6995, 0.8285, 0.6183], ["O", 0.5697, 0.325, 0.7464], ["O", 0.1414, 0.901, 0.7635], ["O", 0.8097, 0.5257, 0.7644], ["P", 0.609, 0.8053, 0.8291], ["O", 0.2554, 0.3334, 0.7922], ["Ti", 0.9263, 0.6033, 0.935], ["O", 0.073, 0.0707, 0.803], ["O", 0.0337, 0.324, 0.6644], ["Ti", 0.4207, 0.5163, 0.7931], ["O", 0.4338, 0.5417, 0.7155], ["O", 0.9912, 0.4882, 0.6161], ["O", 0.3094, 0.5132, 0.9189], ["O", 0.9726, 0.0077, 0.9656], ["Ti", 0.153, 0.489, 0.6465], ["Ti", 0.0278, 0.1602, 0.8986], ["O", 0.3388, 0.8197, 0.7521], ["O", 0.0779, 0.8097, 0.859], ["O", 0.7666, 0.4324, 0.9195], ["P", 0.8998, 0.7587, 0.6925], ["O", 0.6415, 0.3503, 0.6162], ["O", 0.8246, 0.3186, 0.8661], ["O", 0.2932, 0.5732, 0.7672], ["P", 0.8381, 0.0125, 0.9533], ["O", 0.3445, 0.8561, 0.6625], ["O", 0.4114, 0.073, 0.7358], ["O", 0.2969, 0.2278, 0.8361], ["O", 0.5392, 0.1731, 0.9239], ["Ti", 0.8526, 0.1884, 0.6581], ["O", 0.585, 0.6501, 0.7668], ["O", 0.5678, 0.9241, 0.8384], ["O", 0.7609, 0.7776, 0.6907], ["O", 0.2016, 0.8447, 0.617], ["P", 0.4511, 0.2181, 0.723], ["O", 0.618, 0.3767, 0.8611], ["O", 0.6881, 0.3031, 0.8193], ["O", 0.7805, 0.3481, 0.6643], ["O", 0.0868, 0.5124, 0.8605], ["O", 0.0734, 0.5989, 0.6612], ["P", 0.6134, 0.3315, 0.9318], ["P", 0.2234, 0.1845, 0.8057], ["O", 0.8399, 0.6081, 0.6774], ["P", 0.2402, 0.6571, 0.7503], ["O", 0.0646, 0.7022, 0.8035], ["P", 0.9895, 0.3658, 0.8741], ["Ti", 0.0778, 0.8859, 0.8929], ["O", 0.182, 0.3855, 0.6169], ["O", 0.4322, 0.9524, 0.7988], ["O", 0.7041, 0.7891, 0.8487], ["O", 0.5176, 0.4366, 0.8081], ["Ti", 0.3478, 0.0214, 0.944], ["O", 0.826, 0.176, 0.6185], ["P", 0.5015, 0.3487, 0.6303], ["P", 0.756, 0.3917, 0.8464], ["O", 0.3339, 0.1679, 0.9644], ["Ti", 0.4893, 0.274, 0.8307], ["O", 0.7003, 0.8725, 0.964], ["P", 0.7223, 0.2864, 0.6946], ["P", 0.3371, 0.8474, 0.6319], ["O", 0.3706, 0.2057, 0.6167], ["Ti", 0.8605, 0.8855, 0.6437], ["O", 0.1736, 0.3577, 0.9638], ["O", 0.6472, 0.343, 0.965], ["O", 0.8463, 0.0216, 0.6622], ["O", 0.9627, 0.7687, 0.7208], ["O", 0.4444, 0.0747, 0.8441], ["O", 0.4984, 0.4794, 0.615], ["O", 0.8341, 0.146, 0.9661], ["O", 0.8742, 0.5449, 0.8414], ["O", 0.9961, 0.9946, 0.6173], ["O", 0.5121, 0.7774, 0.7], ["Ti", 0.6245, 0.7108, 0.721], ["O", 0.996, 0.4994, 0.9647], ["O", 0.3168, 0.5658, 0.6701], ["O", 0.2448, 0.6206, 0.7163], ["O", 0.5065, 0.3649, 0.6607], ["O", 0.5584, 0.2274, 0.6971], ["O", 0.2991, 0.7947, 0.8402], ["O", 0.2549, 0.9674, 0.9105], ["O", 0.8536, 0.0319, 0.9218], ["O", 0.9923, 0.864, 0.6683], ["O", 0.795, 0.4046, 0.7181], ["Ti", 0.1696, 0.5328, 0.9392], ["O", 0.8533, 0.7804, 0.7815], ["O", 0.0144, 0.2456, 0.8625], ["O", 0.0816, 0.6149, 0.7526], ["O", 0.7584, 0.1668, 0.6959], ["O", 0.0045, 0.3522, 0.9063], ["O", 0.1939, 0.2283, 0.9157], ["O", 0.1027, 0.6314, 0.9196], ["O", 0.3043, 0.6598, 0.965], ["O", 0.1854, 0.8661, 0.9647], ["O", 0.3441, 0.2536, 0.7135], ["P", 0.4281, 0.9378, 0.8312], ["O", 0.0227, 0.0109, 0.8812], ["Ti", 0.0872, 0.6736, 0.8408], ["Ti", 0.9017, 0.5487, 0.6472], ["Ti", 0.327, 0.9801, 0.7698], ["O", 0.3262, 0.7001, 0.6181], ["O", 0.514, 0.3893, 0.9225], ["O", 0.6777, 0.5593, 0.7221], ["O", 0.858, 0.6647, 0.6192], ["P", 0.7157, 0.4654, 0.7394], ["O", 0.3415, 0.1483, 0.7916], ["P", 0.3735, 0.6259, 0.6998], ["O", 0.4676, 0.6692, 0.8189], ["O", 0.7422, 0.873, 0.7453], ["O", 0.4803, 0.9902, 0.9648]]}, "structure_after_r2scan": {"lattice_angstrom": [[9.228, 5.328, 0.0], [-9.228, 5.328, 0.0], [0.0, 0.0, 46.993]], "sites_fractional": [["Si", 0.9984, 0.4946, 0.582], ["Si", 0.1697, 0.8331, 0.5822], ["Si", 0.0032, 0.0003, 0.5826], ["Si", 0.1673, 0.3387, 0.5837], ["Si", 0.3342, 0.6697, 0.5825], ["Si", 0.3386, 0.1711, 0.582], ["Si", 0.5012, 0.4992, 0.5811], ["Si", 0.6747, 0.8307, 0.5843], ["Si", 0.4986, 0.9965, 0.5827], ["Si", 0.6646, 0.3354, 0.5815], ["Si", 0.8376, 0.6644, 0.5845], ["Si", 0.8334, 0.1642, 0.584], ["C", 0.166, 0.6649, 0.5693], ["C", 0.3348, 0.0015, 0.5696], ["C", 0.1698, 0.1701, 0.571], ["C", 0.3356, 0.5036, 0.57], ["C", 0.5052, 0.8332, 0.5705], ["C", 0.5006, 0.334, 0.5675], ["C", 0.6702, 0.6642, 0.57], ["C", 0.8357, 1.0, 0.5699], ["C", 0.6655, 0.1661, 0.5712], ["C", 0.8339, 0.4987, 0.5696], ["C", 0.0025, 0.8323, 0.5701], ["C", 0.9987, 0.3297, 0.5693], ["Si", 0.1662, 0.666, 0.5293], ["Si", 0.3334, 0.0005, 0.5294], ["Si", 0.1669, 0.1674, 0.5299], ["Si", 0.3336, 0.501, 0.5295], ["Si", 0.5015, 0.8331, 0.5299], ["Si", 0.5001, 0.3334, 0.5284], ["Si", 0.6677, 0.6664, 0.5298], ["Si", 0.8336, 0.0, 0.5298], ["Si", 0.6663, 0.1663, 0.5299], ["Si", 0.8332, 0.5001, 0.5294], ["Si", 0.0001, 0.8326, 0.5297], ["Si", 0.9995, 0.332, 0.5295], ["C", 0.1667, 0.5, 0.5163], ["C", 0.3333, 0.8333, 0.5163], ["C", 0.1667, 1.0, 0.5163], ["C", 0.3333, 0.3333, 0.5163], ["C", 0.5, 0.6667, 0.5163], ["C", 0.5, 0.1667, 0.5163], ["C", 0.6667, 0.5, 0.5163], ["C", 0.8333, 0.8333, 0.5163], ["C", 0.6667, 1.0, 0.5163], ["C", 0.8333, 0.3333, 0.5163], ["C", 0.0, 0.6667, 0.5163], ["C", 0.0, 0.1667, 0.5163], ["Si", 0.1667, 0.5, 0.476], ["Si", 0.3333, 0.8333, 0.476], ["Si", 0.1667, 1.0, 0.476], ["Si", 0.3333, 0.3333, 0.476], ["Si", 0.5, 0.6667, 0.476], ["Si", 0.5, 0.1667, 0.476], ["Si", 0.6667, 0.5, 0.476], ["Si", 0.8333, 0.8333, 0.476], ["Si", 0.6667, 1.0, 0.476], ["Si", 0.8333, 0.3333, 0.476], ["Si", 0.0, 0.6667, 0.476], ["Si", 0.0, 0.1667, 0.476], ["C", 0.1667, 0.6667, 0.4626], ["C", 0.3333, 0.0, 0.4626], ["C", 0.1667, 0.1667, 0.4626], ["C", 0.3333, 0.5, 0.4626], ["C", 0.5, 0.8333, 0.4626], ["C", 0.5, 0.3333, 0.4626], ["C", 0.6667, 0.6667, 0.4626], ["C", 0.8333, 0.0, 0.4626], ["C", 0.6667, 0.1667, 0.4626], ["C", 0.8333, 0.5, 0.4626], ["C", 0.0, 0.8333, 0.4626], ["C", 0.0, 0.3333, 0.4626], ["Si", 0.1667, 0.6667, 0.4224], ["Si", 0.3333, 0.0, 0.4224], ["Si", 0.1667, 0.1667, 0.4224], ["Si", 0.3333, 0.5, 0.4224], ["Si", 0.5, 0.8333, 0.4224], ["Si", 0.5, 0.3333, 0.4224], ["Si", 0.6667, 0.6667, 0.4224], ["Si", 0.8333, 0.0, 0.4224], ["Si", 0.6667, 0.1667, 0.4224], ["Si", 0.8333, 0.5, 0.4224], ["Si", 0.0, 0.8333, 0.4224], ["Si", 0.0, 0.3333, 0.4224], ["C", 1.0, 0.5, 0.4091], ["C", 0.1667, 0.8333, 0.4091], ["C", 0.0, 0.0, 0.4091], ["C", 0.1667, 0.3333, 0.4091], ["C", 0.3333, 0.6667, 0.4091], ["C", 0.3333, 0.1667, 0.4091], ["C", 0.5, 0.5, 0.4091], ["C", 0.6667, 0.8333, 0.4091], ["C", 0.5, 1.0, 0.4091], ["C", 0.6667, 0.3333, 0.4091], ["C", 0.8333, 0.6667, 0.4091], ["C", 0.8333, 0.1667, 0.4091], ["Si", 1.0, 0.5, 0.3688], ["Si", 0.1667, 0.8333, 0.3688], ["Si", 0.0, 0.0, 0.3688], ["Si", 0.1667, 0.3333, 0.3688], ["Si", 0.3333, 0.6667, 0.3688], ["Si", 0.3333, 0.1667, 0.3688], ["Si", 0.5, 0.5, 0.3688], ["Si", 0.6667, 0.8333, 0.3688], ["Si", 0.5, 1.0, 0.3688], ["Si", 0.6667, 0.3333, 0.3688], ["Si", 0.8333, 0.6667, 0.3688], ["Si", 0.8333, 0.1667, 0.3688], ["C", 0.1667, 0.6667, 0.3554], ["C", 0.3333, 0.0, 0.3554], ["C", 0.1667, 0.1667, 0.3554], ["C", 0.3333, 0.5, 0.3554], ["C", 0.5, 0.8333, 0.3554], ["C", 0.5, 0.3333, 0.3554], ["C", 0.6667, 0.6667, 0.3554], ["C", 0.8333, 0.0, 0.3554], ["C", 0.6667, 0.1667, 0.3554], ["C", 0.8333, 0.5, 0.3554], ["C", 0.0, 0.8333, 0.3554], ["C", 0.0, 0.3333, 0.3554], ["H", 0.1667, 0.6667, 0.3326], ["H", 0.3333, 0.0, 0.3326], ["H", 0.1667, 0.1667, 0.3326], ["H", 0.3333, 0.5, 0.3326], ["H", 0.5, 0.8333, 0.3326], ["H", 0.5, 0.3333, 0.3326], ["H", 0.6667, 0.6667, 0.3326], ["H", 0.8333, 0.0, 0.3326], ["H", 0.6667, 0.1667, 0.3326], ["H", 0.8333, 0.5, 0.3326], ["H", 0.0, 0.8333, 0.3326], ["H", 0.0, 0.3333, 0.3326], ["Si", 0.9974, 0.4998, 0.0001], ["Si", 0.1692, 0.8388, 0.9994], ["Si", 0.9978, 0.0004, 0.0018], ["Si", 0.1679, 0.3377, 0.9992], ["Si", 0.3273, 0.6647, 0.9996], ["Si", 0.3336, 0.1672, 0.0002], ["Si", 0.4943, 0.5, 0.0006], ["Si", 0.6683, 0.8354, 0.0005], ["Si", 0.4958, 0.997, 0.9998], ["Si", 0.6616, 0.3346, 0.0001], ["Si", 0.8353, 0.6643, 0.9995], ["Si", 0.8326, 0.1659, 0.0016], ["C", 0.1635, 0.6686, 0.0133], ["C", 0.334, 0.0021, 0.0143], ["C", 0.1661, 0.1684, 0.0125], ["C", 0.3303, 0.5016, 0.0143], ["C", 0.4991, 0.8313, 0.0124], ["C", 0.4976, 0.3343, 0.0139], ["C", 0.6674, 0.6674, 0.012], ["C", 0.8319, 0.0002, 0.0151], ["C", 0.6649, 0.167, 0.0123], ["C", 0.8305, 0.4972, 0.0136], ["C", 0.9996, 0.8343, 0.013], ["C", 0.9992, 0.3333, 0.013], ["Si", 0.166, 0.6671, 0.0532], ["Si", 0.3334, 0.0003, 0.0537], ["Si", 0.167, 0.1673, 0.0533], ["Si", 0.3323, 0.5002, 0.0537], ["Si", 0.4995, 0.8324, 0.0531], ["Si", 0.4994, 0.3332, 0.0536], ["Si", 0.6668, 0.6668, 0.053], ["Si", 0.8329, 0.9997, 0.0544], ["Si", 0.6661, 0.1669, 0.0532], ["Si", 0.8328, 0.4994, 0.0535], ["Si", 0.0001, 0.8332, 0.0533], ["Si", 0.0003, 0.3336, 0.0534], ["C", 0.1667, 0.5, 0.0669], ["C", 0.3333, 0.8333, 0.0669], ["C", 0.1667, 1.0, 0.0669], ["C", 0.3333, 0.3333, 0.0669], ["C", 0.5, 0.6667, 0.0669], ["C", 0.5, 0.1667, 0.0669], ["C", 0.6667, 0.5, 0.0669], ["C", 0.8333, 0.8333, 0.0669], ["C", 0.6667, 1.0, 0.0669], ["C", 0.8333, 0.3333, 0.0669], ["C", 0.0, 0.6667, 0.0669], ["C", 0.0, 0.1667, 0.0669], ["Si", 0.1667, 0.5, 0.1072], ["Si", 0.3333, 0.8333, 0.1072], ["Si", 0.1667, 1.0, 0.1072], ["Si", 0.3333, 0.3333, 0.1072], ["Si", 0.5, 0.6667, 0.1072], ["Si", 0.5, 0.1667, 0.1072], ["Si", 0.6667, 0.5, 0.1072], ["Si", 0.8333, 0.8333, 0.1072], ["Si", 0.6667, 1.0, 0.1072], ["Si", 0.8333, 0.3333, 0.1072], ["Si", 0.0, 0.6667, 0.1072], ["Si", 0.0, 0.1667, 0.1072], ["C", 0.1667, 0.6667, 0.1206], ["C", 0.3333, 0.0, 0.1206], ["C", 0.1667, 0.1667, 0.1206], ["C", 0.3333, 0.5, 0.1206], ["C", 0.5, 0.8333, 0.1206], ["C", 0.5, 0.3333, 0.1206], ["C", 0.6667, 0.6667, 0.1206], ["C", 0.8333, 0.0, 0.1206], ["C", 0.6667, 0.1667, 0.1206], ["C", 0.8333, 0.5, 0.1206], ["C", 0.0, 0.8333, 0.1206], ["C", 0.0, 0.3333, 0.1206], ["Si", 0.1667, 0.6667, 0.1607], ["Si", 0.3333, 0.0, 0.1607], ["Si", 0.1667, 0.1667, 0.1607], ["Si", 0.3333, 0.5, 0.1607], ["Si", 0.5, 0.8333, 0.1607], ["Si", 0.5, 0.3333, 0.1607], ["Si", 0.6667, 0.6667, 0.1607], ["Si", 0.8333, 0.0, 0.1607], ["Si", 0.6667, 0.1667, 0.1607], ["Si", 0.8333, 0.5, 0.1607], ["Si", 0.0, 0.8333, 0.1607], ["Si", 0.0, 0.3333, 0.1607], ["C", 1.0, 0.5, 0.174], ["C", 0.1667, 0.8333, 0.174], ["C", 0.0, 0.0, 0.174], ["C", 0.1667, 0.3333, 0.174], ["C", 0.3333, 0.6667, 0.174], ["C", 0.3333, 0.1667, 0.174], ["C", 0.5, 0.5, 0.174], ["C", 0.6667, 0.8333, 0.174], ["C", 0.5, 1.0, 0.174], ["C", 0.6667, 0.3333, 0.174], ["C", 0.8333, 0.6667, 0.174], ["C", 0.8333, 0.1667, 0.174], ["Si", 1.0, 0.5, 0.2143], ["Si", 0.1667, 0.8333, 0.2143], ["Si", 0.0, 0.0, 0.2143], ["Si", 0.1667, 0.3333, 0.2143], ["Si", 0.3333, 0.6667, 0.2143], ["Si", 0.3333, 0.1667, 0.2143], ["Si", 0.5, 0.5, 0.2143], ["Si", 0.6667, 0.8333, 0.2143], ["Si", 0.5, 1.0, 0.2143], ["Si", 0.6667, 0.3333, 0.2143], ["Si", 0.8333, 0.6667, 0.2143], ["Si", 0.8333, 0.1667, 0.2143], ["C", 0.1667, 0.6667, 0.2277], ["C", 0.3333, 0.0, 0.2277], ["C", 0.1667, 0.1667, 0.2277], ["C", 0.3333, 0.5, 0.2277], ["C", 0.5, 0.8333, 0.2277], ["C", 0.5, 0.3333, 0.2277], ["C", 0.6667, 0.6667, 0.2277], ["C", 0.8333, 0.0, 0.2277], ["C", 0.6667, 0.1667, 0.2277], ["C", 0.8333, 0.5, 0.2277], ["C", 0.0, 0.8333, 0.2277], ["C", 0.0, 0.3333, 0.2277], ["H", 0.1667, 0.6667, 0.2505], ["H", 0.3333, 0.0, 0.2505], ["H", 0.1667, 0.1667, 0.2505], ["H", 0.3333, 0.5, 0.2505], ["H", 0.5, 0.8333, 0.2505], ["H", 0.5, 0.3333, 0.2505], ["H", 0.6667, 0.6667, 0.2505], ["H", 0.8333, 0.0, 0.2505], ["H", 0.6667, 0.1667, 0.2505], ["H", 0.8333, 0.5, 0.2505], ["H", 0.0, 0.8333, 0.2505], ["H", 0.0, 0.3333, 0.2505], ["O", 0.656, 0.7678, 0.8048], ["Ti", 0.3466, 0.3797, 0.9379], ["O", 0.9404, 0.7408, 0.914], ["O", 0.4705, 0.9684, 0.6179], ["Ti", 0.9655, 0.6393, 0.7699], ["O", 0.8507, 0.6524, 0.9655], ["O", 0.4725, 0.4924, 0.9669], ["P", 0.6876, 0.7064, 0.7775], ["O", 0.702, 0.8217, 0.6181], ["O", 0.5297, 0.2584, 0.7434], ["O", 0.1333, 0.812, 0.7653], ["O", 0.7744, 0.4423, 0.7635], ["P", 0.5567, 0.6909, 0.8331], ["O", 0.226, 0.2301, 0.7939], ["Ti", 0.9273, 0.5954, 0.9358], ["O", 0.0579, 0.9646, 0.8067], ["O", 0.0166, 0.2911, 0.6656], ["Ti", 0.3839, 0.417, 0.7939], ["O", 0.4118, 0.4741, 0.7118], ["O", 0.988, 0.4807, 0.6165], ["O", 0.3099, 0.5028, 0.9196], ["O", 0.973, 0.0029, 0.9664], ["Ti", 0.1274, 0.4565, 0.6474], ["Ti", 0.036, 0.1381, 0.9001], ["O", 0.3186, 0.7226, 0.7562], ["O", 0.0815, 0.7798, 0.8589], ["O", 0.7692, 0.4248, 0.9199], ["P", 0.8782, 0.7165, 0.6936], ["O", 0.6456, 0.3532, 0.6169], ["O", 0.8214, 0.282, 0.8706], ["O", 0.2527, 0.467, 0.7677], ["P", 0.8388, 0.0062, 0.9537], ["O", 0.3324, 0.8355, 0.6627], ["O", 0.4067, 0.9989, 0.7348], ["O", 0.2839, 0.1324, 0.837], ["O", 0.5415, 0.1677, 0.9249], ["Ti", 0.8406, 0.1429, 0.6575], ["O", 0.5502, 0.5591, 0.7693], ["O", 0.5216, 0.8152, 0.8414], ["O", 0.7467, 0.7439, 0.6971], ["O", 0.1974, 0.8362, 0.6174], ["P", 0.4163, 0.134, 0.7216], ["O", 0.5945, 0.3049, 0.8648], ["O", 0.6936, 0.2647, 0.8232], ["O", 0.7517, 0.3012, 0.6625], ["O", 0.0793, 0.4873, 0.863], ["O", 0.0325, 0.5502, 0.6647], ["P", 0.6156, 0.3261, 0.9323], ["P", 0.2066, 0.0846, 0.8069], ["O", 0.8041, 0.5719, 0.6754], ["P", 0.209, 0.5625, 0.7522], ["O", 0.9991, 0.6077, 0.8044], ["P", 0.9896, 0.3411, 0.8773], ["Ti", 0.0894, 0.8654, 0.8928], ["O", 0.1715, 0.3687, 0.6175], ["O", 0.4577, 0.9017, 0.7965], ["O", 0.6329, 0.6615, 0.8551], ["O", 0.492, 0.3526, 0.81], ["Ti", 0.3496, 0.0163, 0.9447], ["O", 0.8233, 0.1567, 0.6185], ["P", 0.5, 0.3435, 0.6308], ["P", 0.7446, 0.3476, 0.8512], ["O", 0.3368, 0.1651, 0.965], ["Ti", 0.481, 0.2002, 0.8333], ["O", 0.7007, 0.868, 0.9647], ["P", 0.6861, 0.2268, 0.6911], ["P", 0.3318, 0.8357, 0.632], ["O", 0.3724, 0.2004, 0.6171], ["Ti", 0.8677, 0.8587, 0.6402], ["O", 0.1752, 0.3527, 0.9644], ["O", 0.6491, 0.3404, 0.9654], ["O", 0.846, 0.9844, 0.6628], ["O", 0.9472, 0.707, 0.72], ["O", 0.4475, 0.0031, 0.8434], ["O", 0.495, 0.474, 0.6161], ["O", 0.8351, 0.1404, 0.9661], ["O", 0.8486, 0.5078, 0.8502], ["O", 0.0057, 0.9888, 0.6173], ["O", 0.4779, 0.7175, 0.7049], ["Ti", 0.5973, 0.6517, 0.7228], ["O", 0.9967, 0.4948, 0.9653], ["O", 0.2963, 0.5324, 0.6694], ["O", 0.2128, 0.536, 0.7179], ["O", 0.5051, 0.3524, 0.6614], ["O", 0.5209, 0.1634, 0.6939], ["O", 0.2652, 0.7372, 0.8301], ["O", 0.2642, 0.9524, 0.9106], ["O", 0.8559, 0.02, 0.9222], ["O", 0.9707, 0.8265, 0.6702], ["O", 0.7569, 0.3385, 0.7157], ["Ti", 0.1711, 0.5239, 0.9399], ["O", 0.8239, 0.7004, 0.7802], ["O", 0.0225, 0.2278, 0.8651], ["O", 0.0539, 0.5289, 0.7551], ["O", 0.7236, 0.1078, 0.6921], ["O", 0.0099, 0.335, 0.9093], ["O", 0.1981, 0.2101, 0.9186], ["O", 0.1023, 0.6212, 0.9199], ["O", 0.3037, 0.6536, 0.9654], ["O", 0.1862, 0.8645, 0.9652], ["O", 0.2894, 0.1432, 0.7147], ["P", 0.4173, 0.8663, 0.8278], ["O", 0.0359, 0.9931, 0.8821], ["Ti", 0.0593, 0.6283, 0.8413], ["Ti", 0.8712, 0.5075, 0.6474], ["Ti", 0.3219, 0.8985, 0.7688], ["O", 0.3249, 0.6929, 0.6181], ["O", 0.5177, 0.3853, 0.9232], ["O", 0.6577, 0.506, 0.723], ["O", 0.8524, 0.6642, 0.6196], ["P", 0.6813, 0.3963, 0.7381], ["O", 0.3246, 0.0568, 0.7913], ["P", 0.3477, 0.5632, 0.7002], ["O", 0.4159, 0.5634, 0.8204], ["O", 0.6928, 0.7961, 0.7512], ["O", 0.4795, 0.985, 0.9656]]}, "definitions": "The barrier for holes is the channel's valence edge less the insulator's, and that for electrons is the insulator's conduction edge less the channel's. By our own rule, the glass's valence edge passes over one filled level for every 20 anions, which in oxides usually puts it 0.2 to 0.7 eV under the highest, and with nitrogen can put it further. Its conduction edge passes over up to as many empty levels that are spread over fewer than ten atoms.", "run_times": ["r²SCAN and HSE06 on the channel's crystal (8 atoms): 8 s on 16 vCPUs (Intel Xeon).", "melt, quench and vibrations of the glass with PET-MAD, 6 runs (104 atoms): 1,196 to 1,385 s each on 4 vCPUs (Intel Xeon).", "r²SCAN relaxation of the glass in the DFT code, 6 runs (104 atoms): 151 to 1,055 s each on 16 vCPUs (AMD EPYC, Intel Xeon).", "levels of the glass in the DFT code, once with HSE06 and twice with dielectric-dependent PBE0, 6 runs (104 atoms): 420 to 605 s each on 16 vCPUs (AMD EPYC, Intel Xeon).", "melt and quench of the insulator on the channel with PET-MAD, 10 runs (284 atoms): 857 to 1,917 s each on 16 vCPUs (AMD EPYC, Intel Xeon).", "r²SCAN relaxation of the stack in the DFT code, 10 runs (380 atoms): 222 to 725 s each on 16 vCPUs (AMD EPYC, Intel Xeon)."]}